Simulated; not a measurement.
{"series": "Mn on Sr's site in different crystals", "what_changes": "the host, in order of its band gap", "about": "These values are gathered from the members' own records, and the series may have further members that aren't given here. A pair of members is compared in the methods that have both. The methods disagree on it if two put it in opposite orders, each by more than any stated margin, and it's otherwise too close to tell if one is within that margin. Signs are counted likewise. A percentage is null where the mean size is within the margin. Agreement between methods doesn't show that they're right.", "quantities": [{"quantity": "the donor level, at which it stops being positive, in eV below the conduction-band bottom", "methods_and_checks": ["Each member is one guest atom in a supercell at one k-point, corrected for the cell's size, and usually by a larger cell in r²SCAN, which in narrow gaps has four. With VASP its structures were searched for in PBEsol and relaxed in r²SCAN, with rVV10 where that is named. The hybrids HSE06 and DD-RSH-CAM, in our DFT code, start mainly from those and from each other's, and r²SCAN's levels are set against HSE06's band edges, so the three aren't independent. Spin–orbit coupling is left out. Where an element has several sites, members may be on different ones. A value that isn't settled is left out, and the members' own records have further doubts. On 104 measured levels r²SCAN was 14% of the gap off on average, which passed our mark. It missed on 3d metals on a site and in Ge. On 105 measured levels HSE06 was 13% of the gap off on average, which passed our mark. It missed on 3d metals on a site, on interstitials and in Ge. On 98 measured levels DD-RSH-CAM was 16% of the gap off on average, which passed our mark. It missed on 3d metals on a site, on interstitials, in Ge, on single acceptors, on interstitial hydrogen and on 3d metals. The tests of the method as it's run here weren't blind: the calculation, and our rules for which values count, were refined after results on those cases had been seen, though nothing was fitted to them. In earlier blind tests against measurement, all three passed our mark on hydrogen and missed it on single donors, and r²SCAN passed it on 3d metals and missed it on single acceptors. A level in the gap is never negative, so the tally of signs says nothing here."], "members": [{"member": "SrTiO3 (Pm-3m)", "note": "The host is probably unstable at 0 K.", "r²SCAN": 1.2, "HSE06": 1.5, "DD-RSH-CAM": 2.53}, {"member": "SrBi2Ta2O9 (Cmc2_1)", "note": "It isn't settled in DD-RSH-CAM. It has no larger supercell.", "r²SCAN": 1.9, "HSE06": 2.16}], "agreement": {"margin": 0.05, "all methods": {"on_each_member's_sign": {"agree": 2, "disagree": 0}, "on_each_pair's_order": {"agree": 1, "disagree": 0}}, "HSE06 against r²SCAN": {"on_each_member's_sign": {"agree": 2, "disagree": 0}, "on_each_pair's_order": {"agree": 1, "disagree": 0}, "mean_difference": 0.28, "mean_absolute_difference_as_percent_of_the_mean_size": 18.1, "mean_absolute_difference_in_changes_between_members_as_percent_of_their_mean_size": 5.7}}}, {"quantity": "formation energy from the elements at 0 K, with the Fermi level in mid-gap, in eV", "methods_and_checks": ["The guest comes from its element at 0 K, and any atom that it replaces returns to its own, so no compound limits their chemical potentials. The Fermi level is in the middle of HSE06's gap, and each method has its own lowest charge there. The elements have r²SCAN's structures and magnetic orders in each method, but for weak moments and moves worth under 0.05 eV, and any change that r²SCAN found in a larger supercell is added in each. Unless it's noted otherwise, the r²SCAN and rev-vdW-DF2 values are VASP's, shifted by our DFT code's difference from it on single points in r²SCAN. The HSE06 value comes from the same code and supercells as its levels, with no dispersion forces. The rev-vdW-DF2 value comes from single points in VASP on r²SCAN's structures and spins, at each charge within 0.5 eV of the lowest in r²SCAN. HSE06's and rev-vdW-DF2's formation energies haven't been checked against measurements."], "members": [{"member": "SrTiO3 (Pm-3m)", "note": "HSE06's value rests on elemental Mn, and a hybrid is poorly suited to a magnetic metal. The host is probably unstable at 0 K.", "r²SCAN": 3.58, "HSE06": 2.99, "rev-vdW-DF2": 4.11}, {"member": "SrBi2Ta2O9 (Cmc2_1)", "note": "The charge in mid-gap is 0 in r²SCAN, 0 in HSE06, +1 in rev-vdW-DF2. HSE06's value rests on elemental Mn, and a hybrid is poorly suited to a magnetic metal. It has no larger supercell.", "r²SCAN": 4.07, "HSE06": 3.13, "rev-vdW-DF2": 4.69}], "agreement": {"margin": 0.1, "all methods": {"on_each_member's_sign": {"agree": 2, "disagree": 0}, "on_each_pair's_order": {"agree": 1, "disagree": 0}}, "HSE06 against r²SCAN": {"on_each_member's_sign": {"agree": 2, "disagree": 0}, "on_each_pair's_order": {"agree": 1, "disagree": 0}, "mean_difference": -0.765, "mean_absolute_difference_as_percent_of_the_mean_size": 20.0, "mean_absolute_difference_in_changes_between_members_as_percent_of_their_mean_size": 71.4}, "rev-vdW-DF2 against r²SCAN": {"on_each_member's_sign": {"agree": 2, "disagree": 0}, "on_each_pair's_order": {"agree": 1, "disagree": 0}, "mean_difference": 0.575, "mean_absolute_difference_as_percent_of_the_mean_size": 15.0, "mean_absolute_difference_in_changes_between_members_as_percent_of_their_mean_size": 18.4}}}]}